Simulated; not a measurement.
{"formula": "SrAl2O4", "space_group": "P6_3", "property": "point defect", "of": {"defect": "Si on Al's site", "site": ["Al", "6c", 0.0201, 0.3364, 0.7045]}, "method": {"name": "HSE06 supercell at one k-point, with the atoms held where r²SCAN left them after a search in PBEsol, and corrected for its size", "program": "VASP 6.6.1, with our DFT code for the band gap and the permittivities, and pydefect 0.10.1 for the correction"}, "notes": ["Only the nearest neighbours are listed, so longer bonds may be left out.", "The remaining notes are on the crystal's structure and ground state.", "A real form can lie above another if it is made at high pressure or temperature. DFT can also misrank two forms, as r²SCAN puts rutile above anatase, and hcp Co above bcc.", "The gap in r²SCAN is typically 20 to 30% too narrow, by our tests."], "caution": "Some of these results are doubtful; see the notes after them.", "values": {"host_band_gap_eV": 5.83, "stable_charges": [1, -1], "further_charges_may_be_stable": true, "transition_levels": [{"charges": "+1/-1", "above_valence_band_eV": 5.67, "below_conduction_band_eV": 0.16}]}, "structure": {"cell": {"a": 8.905, "c": 8.401}, "sites": [["Sr", "2a", 0, 0, 0], ["Sr", "2b", "1/3", "2/3", 0.0163], ["Sr", "2b", "1/3", "2/3", 0.478], ["Al", "6c", 0.016, 0.3391, 0.3122], ["Al", "6c", 0.0201, 0.3364, 0.7045], ["O", "6c", 0.0935, 0.5514, 0.2397], ["O", "6c", 0.0948, 0.3677, 0.5079], ["O", "6c", 0.1113, 0.231, 0.2202], ["O", "6c", 0.2081, 0.418, 0.8214]], "relaxed_in": "r²SCAN", "starting_structure": "a calculated one from the Materials Project"}, "ground_state": {"method": "r²SCAN", "program": "our DFT code", "energy_above_hull_meV_per_atom": 7, "magnetic_order": "none"}, "notes_on_the_results": {"notes": ["Charges from +1 to −1 were calculated, in a supercell of 126 atoms whose images lie 12.2 Å apart. There, at one mean-value k-point, away from Γ, VASP relaxed 13 defect structures with PBEsol, and then, with r²SCAN, the best at each charge that the defect held. A relaxation stops, often at its first step in the second functional, once it is predicted to gain under 4 meV more in the first or 8 meV in the second, and that gain is counted. One that runs out of steps may have up to 50 meV left. The size correction (after Kumagai and Oba) uses a static permittivity of 10.0 to 10.1 by axis. Of two sites it is on the one that is lowest at a charge of +1, by 0.00 eV in PBEsol. Its other charges were started only there, and on another site its levels may differ.", "VASP then ran HSE06 on three of the defect's structures and on the perfect cell, with the atoms held. Those are the states that were stable in r²SCAN or might become so, and the hybrid hasn't tested any other charge. The valence-band top is the perfect cell's highest level, moved by r²SCAN's step from its k-point to the true top, and the gap of 5.8 eV is HSE06's by our DFT code.", "As the Fermi level rises through the gap, the defect's charge goes from +1 to −1. (+1/−1) lies 5.67 eV above the valence-band top and 0.16 eV below the conduction-band bottom. It takes more than one electron at once, but there the charge 0 lies 0.10 eV higher by a hydrogen-like estimate, so near that a negative U isn't shown.", "Counting from the valence-band top, the study from r²SCAN's energies, in the same gap, has (+1/−1) at 5.60 eV.", "At a charge of +1, it has 4 O at 1.63 Å, where Al had 4 O at 1.76 Å. At a charge of −1, it has 3 O at 1.72 Å, where Al had 4 O at 1.76 Å (of which 1 O is now 4.09 Å away), and lies 1.2 Å off the site, and one O atom has moved 1.4 Å away from the defect's site.", "HSE06 often makes so wide a gap too narrow, by a few tenths of an eV or, in the widest, by over 2 eV, so levels may lie further from one edge or both than is given, and one just inside the true gap may be missed.", "The remaining notes are on the crystal's structure and ground state.", "The crystal lies 7 meV per atom above another structure of this formula, a measured one (COD 2002284) in space group P2_1."], "on_the_method": {"known_error": "Twenty donors' levels were 0.13 eV from measured ones on average, but the eight deeper than 0.1 eV were 0.3 off and the worst 1.2."}}, "run_times": {"this_property": ["Our DFT code, r²SCAN single point (42 atoms, 3×3×3 k-mesh): 24 s on 4 vCPUs (AMD EPYC).", "Our DFT code, HSE06 single point (42 atoms, 3×3×3 k-mesh): 2.6 min on 16 vCPUs (AMD EPYC).", "Our DFT code, r²SCAN single point with band energies (42 atoms, 4×4×4 k-mesh, bands at 4 k-points): 15 s on 16 vCPUs (AMD EPYC).", "Our DFT code, r²SCAN DFPT Γ-point phonons, permittivity and Born charges with their ground state (42 atoms, 3×3×3 k-mesh, further k-points of its own for the field's response): 3.4 min on 16 vCPUs (AMD EPYC).", "pydefect, finite-size charge corrections, 14 runs: 2 to 3 s each on 4 vCPUs (AMD EPYC), summing to 35 s.", "Its runs, timed or not, include those on the perfect crystal, and the semilocal search for the defect's structures."]}}